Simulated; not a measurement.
{"formula": "Ba3YFe2O9", "space_group": "P-3m1", "property": "magnetic moments under pressure", "method": {"name": "r²SCAN+U (U = 2.5 eV on Fe), from cells of slightly less and more volume with the shape and atoms relaxed, at 0 K", "program": "dft", "known_error": "In our tests of r²SCAN on three strongly magnetic metals, the net moment's fall with pressure was within 12% of the measured one in two of them, but three times too small in YFe₂, and in 29 crystals whose d ln m/d ln V was 1 or more, another meta-GGA found no magnetic order in half, and typically differed by a factor of two in the rest."}, "notes": ["The remaining notes are on the crystal's structure and ground state.", "r²SCAN+U can choose the wrong magnetic order, or give one to a crystal that really has none."], "caution": "The crystal's structure or ground state is in some doubt; see the notes after the results.", "structure": {"cell": {"a": 5.745, "c": 7.072}, "sites": [["Ba", "1a", 0, 0, 0], ["Ba", "2d", "1/3", "2/3", 0.3193], ["Y", "1b", 0, 0, 0.5], ["Fe", "2d", "1/3", "2/3", 0.836], ["O", "3e", 0.5, 0, 0], ["O", "6i", 0.1782, 0.8218, 0.6855]], "relaxed_in": "r²SCAN+U (U = 2.5 eV on Fe)", "starting_structure": "a calculated one from the Alexandria database"}, "values": {"log_moment_slope_with_log_volume": 0.58, "hydrostatic_bulk_modulus_GPa": 129}, "ground_state": {"method": "r²SCAN+U", "program": "dft", "energy_above_hull_meV_per_atom": 50, "magnetic_order": "ferromagnetic"}, "notes_on_the_results": {"notes": ["With 2% less and more volume (steps of 0.02 in ln V), and the shape and atoms relaxed, in the same magnetic order, the pressure changes by +2.72 and −2.44 GPa, which is a bulk modulus of 129 GPa. Each 1% of volume changes a by 0.33% and c by 0.35%.", "The integral of the spin density's size, which is 0.56 μB per atom, changes by −1.13% when squeezed and by +1.18% when stretched, so d ln m/d ln V is 0.58. The net moment changes by 0.000 and +0.001 μB per formula unit.", "The remaining notes are on the crystal's structure and ground state.", "Another structure of this formula, one built by analogy with a form of Ba₃YRu₂O₉, in space group Cmc2_1, lies 48 meV per atom below the crystal.", "The Fe ions lie on a symmetry axis and, by a rough count from the net moment, may have their d level partly filled, and no run started from a Jahn–Teller distortion that alternates from ion to ion. So r²SCAN+U could have missed a gap that needs such a distortion, or an order of the orbitals or charges.", "The crystal comes out as a metal with its U, which suits insulators: a U favours moments, and an order of charges or orbitals that would open a gap can be missed."]}, "run_times": {"this_property": ["r²SCAN+U relaxation in a fixed cell, 5 runs (15 atoms, 525 k-points, spin-polarised): from 30 s (2 steps) to 78 s (5 steps) on 16 vCPUs (Intel Xeon), summing to 3.8 min."]}}